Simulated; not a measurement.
{"formula": "H5As3O10", "space_group": "P-1", "property": "band gap", "method": {"name": "HSE06, without phonons or spin–orbit coupling, but for the values that name the coupling", "program": "dft"}, "notes": ["HSE06's band edges were sought on its k-mesh, at points where the ground state's bands lie at or near their edges, and where its own levels pointed to a narrower gap. So a place that symmetry doesn't fix is usually taken from those bands, and is only rough.", "Coordinates of k are in the reciprocal axes of the conventional cell."], "structure": {"cell": {"a": 4.666, "b": 5.645, "c": 7.128, "alpha": 100.49, "beta": 98.02, "gamma": 100.67}, "sites": [["H", "1a", 0, 0, 0], ["H", "2i", 0.2205, 0.6654, 0.8937], ["H", "2i", 0.439, 0.301, 0.3294], ["As", "1f", 0.5, 0, 0.5], ["As", "2i", 0.1079, 0.2591, 0.7727], ["O", "2i", 0.0004, 0.794, 0.021], ["O", "2i", 0.1817, 0.7349, 0.3979], ["O", "2i", 0.3228, 0.5515, 0.8169], ["O", "2i", 0.3097, 0.1987, 0.3945], ["O", "2i", 0.334, 0.0633, 0.7229]], "relaxed_in": "r²SCAN+rVV10", "starting_structure": "a measured one from the Crystallography Open Database"}, "values": {"band_gap_eV": 5.54, "gap_type": "indirect", "valence_top_at": "near k = (0.07, 0.15, −0.46)", "conduction_bottom_at": "Γ", "least_direct_gap_eV": 5.57, "least_direct_gap_at": "Γ", "band_gap_with_spin_orbit_eV": 5.54}, "ground_state": {"method": "r²SCAN+rVV10", "program": "dft", "energy_above_hull_meV_per_atom": 0, "band_gap_eV": 4.18, "magnetic_order": "none"}, "notes_on_the_results": {"notes": ["Spin–orbit coupling doesn't change the gap in r²SCAN on this structure, and so is taken not to change HSE06's."], "on_the_method": {"known_error": "In our tests on crystals other than halides to which it gave 4 to 6 eV, HSE06 missed 14 measured band gaps by 0.4 eV on average, nearly always too narrow, and 28 edges of absorption by as much, either way."}}, "run_times": {"this_property": ["HSE06 single point with band energies (18 atoms, 30 k-points, bands at 7 k-points): 20 s on 16 vCPUs (AMD EPYC).", "r²SCAN single point (18 atoms, 60 k-points): 12 s on 4 vCPUs (AMD EPYC).", "r²SCAN single point (18 atoms, 240 k-points): 11 s on 16 vCPUs (AMD EPYC).", "r²SCAN single point with band energies, 2 runs (18 atoms, 60 k-points): 6 s (bands at 30 k-points) and 13 s (bands at 212 k-points) on 16 vCPUs (AMD EPYC).", "r²SCAN+SOC single point with band energies (18 atoms, 60 k-points, with a search for the band edges over many further k-points): 20 s on 16 vCPUs (AMD EPYC).", "Together these used 19 vCPU-minutes.", "Of these, the runs added for a study of the band edges with spin–orbit coupling (methods run: r²SCAN, r²SCAN+SOC) used 14 vCPU-minutes.", "A calculation may also rest on runs that weren't added for it."]}}